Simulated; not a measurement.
{"formula": "Y6NiRu5", "space_group": "Cmmm", "property": "relaxed structure and formation energy", "method": {"name": "r²SCAN", "program": "dft", "known_error": "On magnetic metals in our tests, it missed measured formation enthalpies by 0.08 eV per atom and volumes by 2% on average. Its competing phases and elements may have used any of our builds. Put on one zero, their energies agreed within 0.13 meV per atom in nine of ten, but about one magnetic run in fifty ended in another state."}, "notes": ["A learned potential took the relaxation's first steps, and DFT finished it. No distortion of lower symmetry was looked for, except any that an order of spins or orbitals brings, so the crystal may be unstable against one.", "The hull is built from a list of measured and predicted phases of these elements, in the same method. Most of those were relaxed by a learned potential and then loosely by DFT, which in a few left the potential's cell as it was.", "In our tests the cohesive energies of 22 transition metals missed by 0.4 eV per atom on average, and a compound carries its elements' errors in proportion.", "The states at the Fermi level are averaged over about 0.1 eV.", "A label such as Y1 counts that element's sites, in the structure's order.", "The formation energy is relative to hcp Y (ferromagnetic in r²SCAN, unlike the real metal; the moments lower that metal by about 40 meV per Y atom), ferromagnetic fcc Ni and hcp Ru.", "Our list of phases has no other structure of this formula, so none was compared."], "caution": "Some of these results are doubtful; see the notes after them.", "structure": {"cell": {"a": 4.795, "b": 14.355, "c": 6.791}, "sites": [["Y", "4k", 0, 0, 0.2517], ["Y", "8n", 0, 0.3326, 0.2511], ["Ni", "2b", 0.5, 0, 0], ["Ru", "2c", 0.5, 0, 0.5], ["Ru", "4i", 0, 0.1655, 0], ["Ru", "4j", 0, 0.1661, 0.5]], "relaxed_in": "r²SCAN", "before_relaxation": {"source": "a calculated one from the Alexandria database", "space_group": "Cmmm", "cell": {"a": 4.83, "b": 14.447, "c": 6.834}, "sites": [["Y", "4k", 0, 0, 0.2516], ["Y", "8n", 0, 0.3324, 0.251], ["Ni", "2b", 0.5, 0, 0], ["Ru", "2c", 0.5, 0, 0.5], ["Ru", "4i", 0, 0.1654, 0], ["Ru", "4j", 0, 0.1659, 0.5]]}}, "values": {"formation_energy_eV_per_atom": -0.314, "energy_above_hull_meV_per_atom": 24, "cohesive_energy_eV_per_atom": 5.39, "band_gap_eV": 0.0, "states_at_fermi_level_per_eV_per_atom": 0.55, "unenhanced_sommerfeld_coefficient_mJ_per_K2_per_mol_of_atoms": 1.28, "density_g_per_cm3": 7.8, "volume_Å3_per_atom": 19.47, "magnetic_order": "antiferromagnetic", "kind_of_order_is_decided_in_this_method": false, "net_moment_μB_per_formula_unit": 0.0, "dimensions_of_bonding": 3, "is_polar": false, "nearest_neighbours_Å": {"Y–Ru": 2.92, "Y–Ni": 2.94}, "neighbours": {"Y1": "6 Ru (2 at 2.92 and 4 at 2.93 Å), 2 Ni at 2.94 Å and 6 Y (1 at 3.37, 4 at 3.39 and 1 at 3.42 Å)", "Y2": "7 Ru (3 at 2.93 and 4 at 2.94 Å), 1 Ni at 2.95 Å and 6 Y at 3.37 to 3.41 Å", "Ni": "8 Y (4 at 2.94 and 4 at 2.95 Å) and 6 Ru (4 at 3.38 and 2 at 3.40 Å)", "Ru1": "8 Y (4 at 2.93 and 4 at 2.94 Å), 4 Ru at 3.38 Å and 2 Ni at 3.40 Å", "Ru2": "8 Y (2 at 2.93 and 6 at 2.94 Å), 2 Ni at 3.38 Å and 4 Ru (2 at 3.40 and 2 at 3.41 Å)", "Ru3": "8 Y (2 at 2.92 and 6 at 2.93 Å) and 6 Ru (2 at 3.38 and 4 at 3.40 Å)"}, "lowest_mixture_of_other_formulas": [{"formula": "Y3Ru2", "space_group": "I4/mmm", "share_of_atoms": 0.595, "formation_energy_eV_per_atom": -0.331, "structure_is_by_analogy": true}, {"formula": "Y2NiRu3", "space_group": "R-3m", "share_of_atoms": 0.357, "formation_energy_eV_per_atom": -0.343, "structure_is_from": "the Materials Project"}, {"formula": "YNi", "space_group": "Pnma", "share_of_atoms": 0.048, "formation_energy_eV_per_atom": -0.374, "structure_is_from": "the Materials Project"}], "energy_above_that_mixture_meV_per_atom": 24}, "notes_on_the_results": {"notes": ["The magnetic order is undecided, since the lowest states are too close to rank with confidence. DFT often gives a metal weak moments that the real one lacks, so this one's may not be real."]}, "run_times": {"relaxation_and_ground_state": ["The learned potential PET-OMat, first guess at the structure, which DFT may not use (12 atoms): 7 s on 4 vCPUs (AMD EPYC).", "r²SCAN single point, 4 runs (12 atoms): from 15 s (144 k-points, light settings) to 34 s (160 k-points, spin-polarised, light settings) on 4 vCPUs (AMD EPYC), summing to 99 s.", "r²SCAN single point, 5 runs (spin-polarised): from 13 s (12 atoms, 192 k-points, light settings) to 90 s (24 atoms, 192 k-points) on 16 vCPUs (AMD EPYC), summing to 2.9 min.", "r²SCAN relaxation (12 atoms, 160 k-points, spin-polarised, 4 steps): 23 s on 16 vCPUs (AMD EPYC).", "r²SCAN single point, 3 runs (24 atoms, spin-polarised, light settings): from 38 s (80 k-points) to 79 s (96 k-points) on 16 vCPUs (AMD EPYC), summing to 2.6 min.", "r²SCAN single point with band energies (24 atoms, 192 k-points, bands at 155 k-points, spin-polarised): 2.7 min on 16 vCPUs (AMD EPYC).", "Together these used 2.4 vCPU-hours."]}}